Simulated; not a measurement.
{"formula": "Li2La3In4", "space_group": "C2/m", "property": "orbital make-up of the electronic states", "method": {"name": "r²SCAN, with Löwdin's projections of the states", "program": "our DFT code", "known_error": "In our tests on 61 crystals, our DFT code and VASP agreed within 0.05 eV on a centre and 1 point on a share nine times in ten, but another choice of orbitals often changes a share by 10 to 60% of itself, and typically moves a centre by 0.1 eV, or by 0.3 for an early metal's d and 0.7 for a metal's p."}, "notes": ["Our DFT code projects the states on free atoms' orbitals, made orthogonal by Löwdin's method, and our own script averages over energy, so counts and shares are approximate.", "A shell's centre is the mean energy of the middle 80% of its filled states, over all its element's atoms, and its marks are the means around their 10% and 90% points. Its count includes its share of the bonds, so a formally empty shell has one too.", "Energies are from the Fermi level, and states are counted down to −12 eV, or −17 for La 5d, In 5s and In 5p. A shell may have gaps between its marks, so its centre is a mean and needn't be a level. Weight in a distant band can pull a mark far out, and the centre too.", "Densities of states are of both spins, and are converged to about 5%, except beside narrow peaks and in dips. Those at the Fermi level are averaged over about 0.1 eV, so beside a steep edge they take in its tail.", "The rest of the states lies in shells that aren't named, such as most elements' outer s, or in no orbital, as between the atoms. Most metals' empty p shells aren't projected on, so their neighbours' counts and shares take in part of that weight.", "The d shell of La is wide enough to take in part of the neighbours' states, so its weight in the filled states and at the Fermi level can be too high.", "The f shell of La is empty in the free atom, so its count is mixed in from other states, and its weight in the filled states and at the Fermi level depends much on the projection.", "These states are calculated without spin–orbit coupling, which would split In 5p."], "caution": "The crystal's structure or ground state is in some doubt; see the notes after the results.", "structure": {"cell": {"a": 11.462, "b": 5.042, "c": 9.58, "beta": 117.05}, "sites": [["Li", "4i", 0.4048, 0, 0.7341], ["La", "2a", 0, 0, 0], ["La", "4i", 0.3283, 0, 0.3435], ["In", "4i", 0.036, 0, 0.368], ["In", "4i", 0.261, 0, 0.9186]], "relaxed_in": "r²SCAN", "starting_structure": "a calculated one from the Alexandria database"}, "values": {"filled_shells": {"La 5d": {"electrons_per_atom": 2.2, "centre_eV": -1.66, "lower_mark_eV": -5.2, "upper_mark_eV": -0.3}, "La 4f": {"electrons_per_atom": 0.1, "centre_eV": -1.06, "lower_mark_eV": -3.3, "upper_mark_eV": -0.3}, "In 5s": {"electrons_per_atom": 1.2, "centre_eV": -5.47, "lower_mark_eV": -7.0, "upper_mark_eV": -3.3}, "In 5p": {"electrons_per_atom": 2.2, "centre_eV": -1.68, "lower_mark_eV": -4.7, "upper_mark_eV": -0.6}}, "states_at_the_fermi_level_per_eV_per_atom": 0.23, "mean_states_per_eV_per_atom_in_ranges_from_the_fermi_level": {"−1.5 to 0 eV": 0.68, "−0.3 to 0 eV": 0.32, "0 to 0.3 eV": 0.5, "0 to 1.5 eV": 0.74}, "shares_at_the_fermi_level_percent": {"La 5d": 66, "In 5p": 20, "La 4f": 4, "In 5s": 2, "the rest": 8}, "states_at_the_fermi_level_per_eV_per_atom_of_its_element": {"La 5d": 0.44, "La 4f": 0.027, "In 5s": 0.01, "In 5p": 0.1}}, "ground_state": {"method": "r²SCAN", "program": "our DFT code", "energy_above_hull_meV_per_atom": 3, "magnetic_order": "antiferromagnetic", "kind_of_order_is_decided_in_this_method": false}, "notes_on_the_results": {"notes": ["Within 1.5 eV of the Fermi level the density of states, per eV and atom and averaged over about 0.1 eV, is highest (1.72) at the upper end of that range. Within 1.5 eV of the Fermi level it is lowest (0.22) at −0.05 eV.", "The remaining notes are on the crystal's structure and ground state.", "The magnetic order is undecided, since the lowest states are too close to rank with confidence. DFT often gives a metal weak moments that the real one lacks, so this one's may not be real."]}, "run_times": {"this_property": ["Our DFT code, r²SCAN single point with density of states (18 atoms, 256 k-points, 1,176-point k-mesh for the density of states, spin-polarised): 4.0 min on 16 vCPUs (Intel Xeon)."]}}